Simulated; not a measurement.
{"formula": "CaZnAs2", "space_group": "P4/nmm", "property": "relaxed structure and formation energy", "method": {"name": "r²SCAN", "program": "dft", "known_error": "On compounds other than oxides and halides in our tests, it missed measured formation enthalpies by 0.06 eV per atom and volumes by 1.6% on average. Its competing phases and elements may have used any of our builds. Put on one zero, their energies agreed within 0.13 meV per atom in nine of ten, but about one magnetic run in fifty ended in another state."}, "notes": ["A learned potential took the relaxation's first steps, and DFT finished it. No distortion of lower symmetry was looked for, except any that an order of spins or orbitals brings, so the crystal may be unstable against one.", "The hull is built from a list of measured and predicted phases of these elements, in the same method. Most of those were relaxed by a learned potential and then loosely by DFT, which in a few left the potential's cell as it was.", "The states at the Fermi level are averaged over about 0.1 eV.", "A label such as As1 counts that element's sites, in the structure's order.", "The formation energy is relative to fcc Ca, hcp Zn and black As (not its usual form).", "Our list of phases has no other structure of this formula, so none was compared."], "structure": {"origin_choice": 2, "cell": {"a": 3.963, "c": 10.642}, "sites": [["Ca", "2c", 0.25, 0.25, 0.281], ["Zn", "2a", 0.75, 0.25, 0], ["As", "2b", 0.75, 0.25, 0.5], ["As", "2c", 0.25, 0.25, 0.8492]], "relaxed_in": "r²SCAN", "before_relaxation": {"source": "a calculated one from the Alexandria database", "space_group": "P4/nmm", "origin_choice": 2, "cell": {"a": 3.998, "c": 10.656}, "sites": [["Ca", "2c", 0.25, 0.25, 0.2799], ["Zn", "2a", 0.75, 0.25, 0], ["As", "2b", 0.75, 0.25, 0.5], ["As", "2c", 0.25, 0.25, 0.8458]]}}, "values": {"formation_energy_eV_per_atom": -0.772, "energy_above_hull_meV_per_atom": 61, "cohesive_energy_eV_per_atom": 3.1, "band_gap_eV": 0.0, "states_at_fermi_level_per_eV_per_atom": 0.17, "unenhanced_sommerfeld_coefficient_mJ_per_K2_per_mol_of_atoms": 0.4, "density_g_per_cm3": 5.07, "volume_Å3_per_atom": 20.89, "magnetic_order": "none", "dimensions_of_bonding": 3, "is_polar": false, "nearest_neighbours_Å": {"Zn–As": 2.55, "As–As": 2.8, "Ca–As": 3.06}, "neighbours": {"Ca": "8 As (4 at 3.06 and 4 at 3.13 Å)", "Zn": "4 As at 2.55 Å and 4 Zn at 2.80 Å [ZnAs₄ tetrahedron, angles 102 to 113°]", "As1": "4 As at 2.80 Å and 4 Ca at 3.06 Å", "As2": "4 Zn at 2.55 Å and 4 Ca at 3.13 Å"}, "shortest_distances_of_other_pairs_Å": {"Ca–Zn": 3.59, "Ca–Ca": 3.96}, "lowest_mixture_of_other_formulas": [{"formula": "CaZn2As2", "space_group": "P-3m1", "share_of_atoms": 0.625, "formation_energy_eV_per_atom": -0.806, "structure_is_from": "the Materials Project"}, {"formula": "CaAs3", "space_group": "P-1", "share_of_atoms": 0.25, "formation_energy_eV_per_atom": -0.675, "structure_is_from": "the Materials Project"}, {"formula": "CaAs", "space_group": "P-62m", "share_of_atoms": 0.125, "formation_energy_eV_per_atom": -1.288, "structure_is_from": "the Materials Project"}], "energy_above_that_mixture_meV_per_atom": 61}, "notes_on_the_results": {"notes": ["Through its 8 As, Ca shares faces with 4 Ca, edges with 4 Ca and 4 Zn, and corners with 4 Ca and 8 Zn. Through its 4 As, Zn shares edges with 4 Ca and 4 Zn, and corners with 8 Ca and 4 Zn (Zn–As–Zn 102°).", "No moments survive from a start with parallel spins.", "It has no gap, as the valence and conduction bands overlap, by at least 0.39 eV."]}, "run_times": {"relaxation_and_ground_state": ["The learned potential PET-MAD, first guess at the structure, which DFT may not use (8 atoms): 10 s on 4 vCPUs (AMD EPYC).", "r²SCAN single point, 4 runs (8 atoms): from 7 s (196 k-points, light settings) to 14 s (588 k-points) on 4 vCPUs (AMD EPYC), summing to 40 s.", "r²SCAN relaxation (8 atoms, 256 k-points, 5 steps): 18 s on 4 vCPUs (AMD EPYC).", "r²SCAN single point with band energies, 2 runs (8 atoms, 256 k-points): 6 s (bands at 149 k-points) and 12 s (bands at 415 k-points) on 16 vCPUs (AMD EPYC).", "r²SCAN single point with band energies, 2 runs (8 atoms, 256 k-points): 11 s (bands at 44 k-points) and 12 s (bands at 25 k-points) on 4 vCPUs (AMD EPYC).", "Together these used 11 vCPU-minutes."]}}